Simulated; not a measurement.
{"formula": "Na2Ca3Si3O10", "space_group": "C2/c", "property": "orbital make-up of the electronic states", "method": {"name": "r²SCAN, with Löwdin's projections of the states", "program": "our DFT code", "known_error": "In our tests on 61 crystals, our DFT code and VASP agreed within 0.05 eV on a centre and 1 point on a share nine times in ten, but another choice of orbitals often changes a share by 10 to 60% of itself, and typically moves a centre by 0.1 eV, or by 0.3 for an early metal's d and 0.7 for a metal's p."}, "notes": ["Our DFT code projects the states on free atoms' orbitals, made orthogonal by Löwdin's method, and our own script averages over energy, so counts and shares are approximate.", "A shell's centre is the mean energy of the middle 80% of its filled states, over all its element's atoms, and its marks are the means around their 10% and 90% points. Its count includes its share of the bonds, so a formally empty shell has one too.", "What a shell has below the lowest energy that is counted, as in the 2s bands of N, O and F, is left out, so its count can be short.", "Energies are from the valence-band top, and states are counted down to −12 eV. A shell may have gaps between its marks, so its centre is a mean and needn't be a level. Weight in a distant band can pull a mark far out, and the centre too.", "The shares of the highest filled and the lowest empty state are means over any states that are degenerate with them. Those within 0.3 eV can differ, since a flatter band nearby can outweigh that state.", "The empty d shell of Ca is projected on for the shares, and not for the counts.", "The d shell of Ca is wide enough to take in part of the neighbours' states, so its weight in the filled states can be too high.", "The remaining notes are on the crystal's structure and ground state.", "The gap in r²SCAN is typically 20 to 30% too narrow, by our tests."], "caution": "Some of these results are doubtful; see the notes after them.", "values": {"filled_shells": {"Si 3p": {"electrons_per_atom": 0.9, "centre_eV": -3.56, "lower_mark_eV": -5.7, "upper_mark_eV": -1.6}, "O 2p": {"electrons_per_atom": 5.2, "centre_eV": -1.96, "lower_mark_eV": -4.6, "upper_mark_eV": -0.4}}, "shares_within_0.3_eV_of_the_valence_band_top_percent": {"O 2p": 96, "Ca 3d": 2, "the rest": 2}, "shares_within_0.3_eV_of_the_conduction_band_bottom_percent": {"Ca 3d": 5, "O 2p": 3, "the rest": 91}, "shares_of_the_highest_filled_state_percent": {"O 2p": 97, "Ca 3d": 1, "Si 3p": 1, "the rest": 1}, "shares_of_the_lowest_empty_state_percent": {"Ca 3d": 4, "O 2p": 1, "the rest": 94}}, "structure": {"cell": {"a": 16.286, "b": 5.134, "c": 11.315, "beta": 93.16}, "sites": [["Na", "8f", 0.0441, 0.232, 0.9656], ["Ca", "4c", 0.25, 0.25, 0], ["Ca", "8f", 0.1519, 0.2363, 0.7074], ["Si", "4e", 0, 0.2042, 0.25], ["Si", "8f", 0.1512, 0.312, 0.3964], ["O", "8f", 0.043, 0.0366, 0.1507], ["O", "8f", 0.0677, 0.4146, 0.314], ["O", "8f", 0.1413, 0.4392, 0.5261], ["O", "8f", 0.1554, -0.0004, 0.3909], ["O", "8f", 0.227, 0.4635, 0.3375]], "relaxed_in": "r²SCAN", "starting_structure": "a measured one from the Crystallography Open Database"}, "ground_state": {"method": "r²SCAN", "program": "our DFT code", "energy_above_hull_meV_per_atom": 0, "magnetic_order": "none"}, "notes_on_the_results": {"notes": ["The rest of the states lies in shells that aren't named, such as most elements' outer s, or in no orbital, as between the atoms. At the conduction-band bottom it is so large that the named shells are a poor description. Most metals' empty p shells aren't projected on, so their neighbours' counts and shares take in part of that weight."]}, "run_times": {"this_property": ["Our DFT code, r²SCAN single point with density of states, 2 runs (36 atoms, 75 k-points, 720-point k-mesh for the density of states): 1.7 to 1.8 min each on 16 vCPUs (AMD EPYC).", "Of these, the runs added for the analysis of the shells (methods run: r²SCAN) used 27 vCPU-minutes.", "Of these, the runs added for the analysis of the band edges (methods run: r²SCAN) used 29 vCPU-minutes.", "A calculation may also rest on runs that weren't added for it."]}}